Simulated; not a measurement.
{"formula": "Y6AuSe5", "space_group": "C2/m", "property": "plasma frequency and Fermi velocity", "method": {"name": "r²SCAN", "program": "The DFT code and BoltzTraP2 26.3.1", "known_error": "In our tests on 28 metals, its plasma frequencies missed the measured ones by 13% in the median and were mostly too high, most of all in the magnets Fe and FeSn, at 1.7 and 2.6 times the measured."}, "notes": ["BoltzTraP2 interpolated the bands from 1630 irreducible k-points. The sums over the Fermi surface are at 300 K, without spin–orbit coupling. The plasma frequency is Drude's, unscreened. All electrons are taken to have one mean free path λ, which isn't calculated. Correlations that make electrons heavier are left out."], "structure": {"cell": {"a": 7.132, "b": 12.313, "c": 7.106, "beta": 109.36}, "sites": [["Y", "4i", 0.2434, 0, 0.7545], ["Y", "8j", 0.2435, 0.1627, 0.2431], ["Au", "2a", 0, 0, 0], ["Se", "2d", 0, 0.5, 0.5], ["Se", "4g", 0, 0.3344, 0], ["Se", "4h", 0, 0.1719, 0.5]], "relaxed_in": "r²SCAN", "starting_structure": "a calculated one from the Alexandria database"}, "values": {"plasma_frequency_eV": 2.32, "rms_fermi_velocity_1e5_m_per_s": 4.05, "resistivity_times_mean_free_path_1e-16_ohm_m2": 39.1, "lowest_plasma_frequency_eV": 2.2, "highest_plasma_frequency_eV": 2.42, "resistivity_times_mean_free_path_along_best_axis_1e-16_ohm_m2": 36.5, "resistivity_times_mean_free_path_along_worst_axis_1e-16_ohm_m2": 42.3}, "ground_state": {"method": "r²SCAN", "program": "dft", "energy_above_hull_meV_per_atom": 0, "magnetic_order": "none"}, "notes_on_the_results": {"notes": ["The plasma frequency is 2.42 eV at 5° from a, 2.35 at 5° from the normal to the ab plane and 2.20 along b, with a root mean square of 2.32. On their own k-mesh, these sums have 0.31 states per eV and atom at the Fermi level.", "The resistivity times λ is 36.5 × 10⁻¹⁶ Ω m² at 7° from a, 38.8 at 7° from the normal to the ab plane and 42.3 along b, with a harmonic mean of 39.1."]}, "run_times": {"this_property": ["r²SCAN single point with band energies, 7 runs (12 atoms, 180 k-points): from 17 s (bands at 88 k-points) to 86 s (bands at 1,630 k-points) on 16 vCPUs (AMD EPYC), summing to 4.3 min.", "BoltzTraP2, band interpolation and Boltzmann transport, 4 runs (12 atoms, 5 bands): from 4 s (88 irreducible k-points) to 17 s (1,630 irreducible k-points) on 4 vCPUs (AMD EPYC), summing to 32 s.", "Together these used 71 vCPU-minutes."]}}